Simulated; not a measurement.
{"formula": "FePt2O6", "space_group": "P-31m", "property": "electric field gradients and quadrupole couplings", "method": {"name": "r²SCAN", "program": "dft", "known_error": "In our tests on 74 crystals, none a known magnet or with a U, 83 quadrupole couplings lay typically 10% from the measured ones, but small ones can be far off, and in four salts with nearly degenerate d orbitals Fe's Mössbauer splittings were mostly 1.6 to 3 times too large."}, "notes": ["The gradients are for atoms at rest. Vzz is the tensor's principal value of largest size. A coupling is the size of eQVzz/h, for the isotope's tabulated quadrupole moment Q (Stone, IAEA, INDC(NDS)-0833, 2021).", "Spin–orbit coupling is left out, which can move the gradients at and beside Pt. In our tests it moved some heavy elements' by next to nothing, and Bi's in Bi₂Se₃ by over half.", "The remaining notes are on the crystal's structure and ground state.", "Without a U, r²SCAN can turn an insulating oxide or halide with moments into a metal.", "r²SCAN can give a metal moments that are too large, or that the real one lacks, and can choose the wrong order."], "caution": "Some of these results are doubtful; see the notes after them.", "values": {"sites": {"Fe": {"Vzz_1e21_V_per_m2": -1.18, "asymmetry": 0.0}, "Pt": {"Vzz_1e21_V_per_m2": null}, "O": {"Vzz_1e21_V_per_m2": -13.4, "asymmetry": 0.09, "Vzz_axis": "at 86° to its shortest bond (to Pt)", "isotope": "17O", "quadrupole_coupling_size_MHz": 8.3, "highest_NQR_line_MHz": 2.49}}}, "structure": {"cell": {"a": 5.107, "c": 4.249}, "sites": [["Fe", "1a", 0, 0, 0], ["Pt", "2d", "1/3", "2/3", 0.5], ["O", "6k", 0.34, 0, 0.251]], "relaxed_in": "r²SCAN", "starting_structure": "a calculated one from the Alexandria database"}, "ground_state": {"method": "r²SCAN", "program": "dft", "energy_above_hull_meV_per_atom": 101, "magnetic_order": "ferrimagnetic"}, "notes_on_the_results": {"notes": ["In 10²¹ V/m², Vzz comes out as +3.46 (asymmetry 0.00) at Pt. That isn't given as a value, since it's what is left of large parts that cancel, on which our codes have disagreed.", "Among the atoms of O, Vzz lies along 3 different directions.", "By Löwdin's projections, O's p orbital along the axis of Vzz holds 1.83 electrons, and the two across it 1.55 each on average. These counts move charge from anions to cations, so they compare only between sites with like neighbours, and to about 0.03 electron. In our tests such counts followed large changes of a gradient, but not always those of about 10%.", "At Fe, a coarser mesh of k-points may change the gradient by up to a quarter, or by 0.04 × 10²¹ V/m² where it is small.", "The gradients are those of the magnetic state, whose order, uneven filling of the orbitals or slight distortion can give a site a gradient or an asymmetry that the structure's symmetry forbids. Where it makes a site's atoms differ, the largest is given. Vzz runs from −13.4 to −11.7 at O and from −1.18 to −0.52 at Fe. An NQR line leaves out the hyperfine field of that order, which would split it.", "The remaining notes are on the crystal's structure and ground state.", "The Fe ions lie on a symmetry axis and, by a rough count from the net moment, may have their d level partly filled. Uniform strains that split it led to no clearly lower state, but no run started from a Jahn–Teller distortion that alternates from ion to ion. So r²SCAN could have missed a gap that needs such a distortion, or an order of the orbitals or charges.", "Spin–orbit coupling takes the ground state's density of states at the Fermi level from 0.43 to 0.65 per eV per atom. So large a change may come from a sharp peak, and is then unreliable."]}, "run_times": {"this_property": ["r²SCAN single point with electric field gradients, 2 runs (18 atoms, spin-polarised): 33 s (600 k-points) and 74 s (1,296 k-points) on 16 vCPUs (AMD EPYC).", "r²SCAN single point (18 atoms, 600 k-points, spin-polarised): 36 s on 16 vCPUs (AMD EPYC).", "Together these used 38 vCPU-minutes."]}}